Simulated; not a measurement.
{"formula": "BaRh12B6", "space_group": "R-3m", "property": "electric field gradients and quadrupole couplings", "method": {"name": "r²SCAN", "program": "dft", "known_error": "In our tests on 74 crystals, 83 quadrupole couplings of various elements lay typically 10% from the measured ones, and within 25% four times in five, though small ones can be far off."}, "notes": ["The gradients are for atoms at rest. Vzz is the tensor's principal value of largest size. A coupling is the size of eQVzz/h, for the isotope's tabulated quadrupole moment Q (Stone, IAEA, INDC(NDS)-0833, 2021). A site's number counts its element's sites in the structure's order."], "caution": "Some of these results are doubtful; see the notes after them.", "structure": {"cell": {"a": 10.219, "c": 8.08}, "sites": [["Ba", "3a", 0, 0, 0], ["Rh", "18g", 0.3658, 0, 0.5], ["Rh", "18h", 0.0898, 0.9102, 0.3669], ["B", "18h", 0.1437, 0.8563, 0.6249]], "relaxed_in": "r²SCAN", "starting_structure": "a calculated one from the Alexandria database"}, "values": {"sites": {"Ba": {"Vzz_1e21_V_per_m2": 2.17, "asymmetry": 0.0, "isotope": "137Ba", "quadrupole_coupling_size_MHz": 12.4, "highest_NQR_line_MHz": 6.2}, "Rh1": {"Vzz_1e21_V_per_m2": -7.88, "asymmetry": 0.94}, "Rh2": {"Vzz_1e21_V_per_m2": 4.43, "asymmetry": 0.06}, "B": {"Vzz_1e21_V_per_m2": 0.54, "asymmetry": 0.67, "Vzz_axis": "at 83° to its shortest bond (to Rh)", "isotope": "11B", "quadrupole_coupling_size_MHz": 0.528, "highest_NQR_line_MHz": 0.284}}}, "ground_state": {"method": "r²SCAN", "program": "dft", "energy_above_hull_meV_per_atom": 0, "magnetic_order": "none"}, "notes_on_the_results": {"notes": ["By Löwdin's projections, B's p orbital along the axis of Vzz holds 0.78 electrons, and the two across it 0.85 each on average. These counts move charge from anions to cations, so they compare only between sites with like neighbours, and to about 0.03 electron. In our tests an imbalance of under 0.2 electron followed the gradient poorly.", "At Ba, Rh1 and Rh2, a coarser mesh of k-points may change the gradient by up to a quarter, or by 0.04 × 10²¹ V/m² where it is small.", "Where the asymmetry is near 1, Vzz's sign and axis say little."]}, "run_times": {"this_property": ["r²SCAN single point with electric field gradients, 2 runs (19 atoms): 10 s (800 k-points) and 19 s (448 k-points) on 16 vCPUs.", "r²SCAN single point (19 atoms, 448 k-points): 26 s on 16 vCPUs (Intel Xeon).", "Together these used 15 vCPU-minutes."]}}